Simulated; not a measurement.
{"formula": "NaTiSi2O6", "space_group": "P-1", "property": "effective masses", "method": {"name": "r²SCAN+U without spin–orbit coupling or phonons, as the bare bands' conductivity masses, averaged over each edge's carriers at 300 K", "program": "The DFT code and BoltzTraP2 26.3.1"}, "notes": ["A carrier's mass is the harmonic mean over directions.", "The distance to the next band is the least at one k-point, among the states within 0.1 eV of the edge.", "The moments are held in their order, which a real crystal may have lost at 300 K. Another order, even of nearly the same energy, can halve or double a heavy mass.", "Values are capped at 50 mₑ. A heavier mass is only rough, and the interpolation's noise can make it far too light.", "These masses can depend strongly on the U, and with the same U two codes differed by a quarter in one of our tests. Real carriers in such a crystal may hop as small polarons, which are left out.", "The remaining notes are on the crystal's structure and ground state.", "r²SCAN+U can choose the wrong magnetic order, or give one to a crystal that really has none.", "A U can give moments to a compound with one d electron that really has none, as it does the metal SrVO₃, and VO₂, whose ions really pair.", "With a U, an order of the d orbitals can distort a crystal far more than it really does."], "caution": "Some of these results are doubtful; see the notes after them.", "values": {"electron_mass_mₑ": 19, "electron_masses_by_direction_mₑ": {"along b": 6.6, "at 3° from the normal to the bc plane": "over 50", "at 6° from c": "over 50"}, "electron_density_of_states_mass_mₑ": 13, "effective_density_of_conduction_states_at_300_K_per_cm3": 1.1e+21, "distance_to_the_next_conduction_band_of_its_spin_eV": 0.06, "hole_mass_mₑ": 48, "hole_masses_by_direction_mₑ": {"at 12° from c": 22, "at 6° from b": "over 50", "normal to the bc plane": "over 50"}, "hole_density_of_states_mass_mₑ": 18, "effective_density_of_valence_states_at_300_K_per_cm3": 1.9e+21, "distance_to_the_next_valence_band_of_its_spin_eV": 0.0}, "structure": {"cell": {"a": 5.322, "b": 6.534, "c": 6.663, "alpha": 84.91, "beta": 77.48, "gamma": 77.77}, "sites": [["Na", "2i", 0.243, 0.1974, 0.2981], ["Ti", "2i", 0.255, 0.599, 0.9033], ["Si", "2i", 0.2419, 0.1219, 0.7941], ["Si", "2i", 0.2569, 0.7004, 0.3839], ["O", "2i", 0.0161, 0.1408, 0.657], ["O", "2i", 0.1505, 0.3048, 0.9605], ["O", "2i", 0.1909, 0.6086, 0.6141], ["O", "2i", 0.3022, 0.8866, 0.8898], ["O", "2i", 0.3546, 0.5355, 0.2002], ["O", "2i", 0.481, 0.8455, 0.3598]], "relaxed_in": "r²SCAN+U (U = 1.4 eV on Ti)", "starting_structure": "a measured one from the Crystallography Open Database"}, "ground_state": {"method": "r²SCAN+U", "program": "dft", "energy_above_hull_meV_per_atom": 0, "magnetic_order": "antiferromagnetic"}, "notes_on_the_results": {"notes": ["Electrons: 6.60 mₑ along b, 140 at 3° from the normal to the bc plane and 660 at 6° from c, with a harmonic mean of 18.7. Their density-of-states mass, with all bands and valleys, is 12.6 mₑ. At the edge's own wavevector, the next band of its spin lies 0.22 eV higher. Among the states within 0.1 eV of the edge, that vertical distance falls to about 0.06 eV.", "Holes: 21.5 mₑ at 12° from c, 72 at 6° from b and 460 normal to the bc plane, with a harmonic mean of 48.0. Their density-of-states mass, with all bands and valleys, is 18.0 mₑ. At the edge's own wavevector, the next band of its spin lies 0.07 eV lower. Among the states within 0.1 eV of the edge, that vertical distance falls to zero.", "The magnetic cell is twice as large as the crystal's primitive cell. That folds the bands, so the next band can be the same one, brought from another wavevector.", "The remaining notes are on the crystal's structure and ground state.", "The crystal's relaxation began in space group C2/c with 20 atoms in the primitive cell, and didn't keep that symmetry."], "on_the_method": {"known_error": "We have no test on magnets or on bands as narrow as its electrons' and holes', whose masses depend strongly on the functional and the U, and whose real carriers often hop as small polarons."}}, "run_times": {"this_property": ["r²SCAN+U single point with band energies, 4 runs (40 atoms, 98 k-points, spin-polarised): from 70 s (bands at 61 k-points) to 3.1 min (bands at 320 k-points) on 16 vCPUs (AMD EPYC), summing to 8.0 min.", "BoltzTraP2, band interpolation and Boltzmann transport (40 atoms, 12 bands, 159 irreducible k-points): 4 s on 4 vCPUs (Intel Xeon).", "Together these used 2.1 vCPU-hours."]}}